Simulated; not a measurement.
{"formula": "BiS2", "space_group": "C2/m", "property": "point defect", "of": {"defect": "P on S's site", "site": ["S", "4i", 0.4229, 0, 0.4653]}, "method": {"name": "DD-RSH-CAM supercell at one k-point, with the atoms held where r²SCAN+rVV10 left them after a search in PBEsol, and corrected for its size", "program": "VASP 6.6.1, with our DFT code for the band gap and the permittivities, and pydefect 0.10.1 for the correction", "known_error": "Four deep acceptors' levels were 0.4 to 1.2 eV deeper than measured."}, "notes": ["Charges from +3 to −1 were calculated, in a supercell of 48 atoms whose images lie 10.0 Å apart. There, at one mean-value k-point, away from Γ, VASP relaxed 18 defect structures with PBEsol, and then, with r²SCAN+rVV10, the best at each charge that the defect held. A relaxation stops, often at its first step in the second functional, once it is predicted to gain under 4 meV more in the first or 8 meV in the second, and that gain is counted. One that runs out of steps may have up to 50 meV left. The size correction (after Kumagai and Oba) uses a static permittivity of 18 to 112 by axis. Of three sites it is on the one that is lowest at a charge of −1, by 0.15 and 0.73 eV in PBEsol. Its other charges were started only there, and on another site its levels may differ. Of the four sites that S has, only three were calculated.", "VASP then ran DD-RSH-CAM on four of the defect's structures and on the perfect cell, with the atoms held. Those are the states that were stable in r²SCAN or might become so, and the hybrid hasn't tested any other charge. The valence-band top is the perfect cell's highest level, moved by r²SCAN's step from its k-point to the true top, and the gap of 1.7 eV is DD-RSH-CAM's by our DFT code. These values leave out spin–orbit coupling, which narrows the ground state's gap by 0.40 eV. DD-RSH-CAM's share of exact exchange falls from 100% at short range to 8% at long range, which is the inverse of the crystal's electronic permittivity, and is half way between at 0.4 Å.", "Only the nearest neighbours are listed, so longer bonds may be left out.", "The remaining notes are on the crystal's structure and ground state.", "Without spin–orbit coupling, the gap in r²SCAN+rVV10 of a compound of Pb, Bi or Po can be far wider than the real one, as it is in PbTe and Bi₂Te₃.", "With spin–orbit coupling a gap in r²SCAN+rVV10 is usually too narrow, so it needn't be nearer the real one than the gap without."], "values": {"host_band_gap_eV": 1.66, "stable_charges": null, "transition_levels": [{"charges": "+3/+1", "above_valence_band_eV": null, "below_conduction_band_eV": null}, {"charges": "+1/-1", "above_valence_band_eV": null, "below_conduction_band_eV": null}]}, "structure": {"cell": {"a": 15.835, "b": 4.021, "c": 11.403, "beta": 127.46}, "sites": [["Bi", "4i", 0.1053, 0, 0.3844], ["Bi", "4i", 0.203, 0, 0.1047], ["S", "4i", 0.1565, 0, 0.8409], ["S", "4i", 0.2866, 0, 0.6509], ["S", "4i", 0.4229, 0, 0.4653], ["S", "4i", 0.4642, 0, 0.052]], "relaxed_in": "r²SCAN+rVV10", "starting_structure": "a calculated one from the Materials Project"}, "ground_state": {"method": "r²SCAN+rVV10", "program": "our DFT code", "energy_above_hull_meV_per_atom": 11, "magnetic_order": "none"}, "notes_on_the_results": {"notes": ["As the Fermi level rises through the gap, the defect's charge seems to go from +3 to +1, then −1. (+3/+1) isn't settled, and came out 0.60 eV above the valence-band top and 1.05 eV below the conduction-band bottom. It takes more than one electron at once (negative U), and there the charge +2 lies 0.19 eV higher. (+1/−1) isn't settled: at a charge of 0, the search for a trapped hole found only one that has at most a quarter of its orbital on any one atom, and whose depth this method can't give. Whatever that state's energy, the charges +1 and −1 cross 0.61 eV above the valence-band top and 1.05 eV below the conduction-band bottom, so the acceptor level is at least that deep. The charge of +1 may not be stable at all, since the state at a charge of 0 may lie lower.", "Counting from the valence-band top, the study from r²SCAN+rVV10's energies, in HSE06's gap of 1.7 eV, has (+3/+1) at 0.52 eV; (+1/−1) unsettled at 0.55 eV. That puts (+3/+1) 1.17 eV below HSE06's conduction-band bottom.", "At a charge of −1, it has 1 S at 2.09 Å, where S had 1 S at 2.06 Å. At a charge of +1, it has 2 S at 2.10 to 2.17 Å, where S had 1 S at 2.06 Å, and lies 0.8 Å off the site. At a charge of +3, it has 3 S at 2.07 to 2.17 Å, where S had 1 S at 2.06 Å, and lies 1.4 Å off the site."]}, "run_times": {"this_property": ["Our DFT code, r²SCAN DFPT permittivity and Born charges with their ground state (12 atoms, 60 k-points, further k-points of its own for the field's response): 55 s on 16 vCPUs (AMD EPYC).", "Our DFT code, RPA@r²SCAN dielectric matrix at one q-point with its ground state (12 atoms, 3 k-points, 1,202 empty bands, 150 eV screening cutoff): 26 s on 16 vCPUs (AMD EPYC).", "Our DFT code, DD-RSH-CAM single point (12 atoms, 81 k-points): 2.8 min on 16 vCPUs (AMD EPYC).", "Our DFT code, DD-RSH-CAM's screened stand-in single point with band energies (12 atoms, 81 k-points, bands at 7 k-points): 4.6 min on 16 vCPUs (AMD EPYC).", "Our DFT code, r²SCAN single point, 2 runs (12 atoms): 6 s (40 k-points) and 11 s (135 k-points) on 4 vCPUs.", "Our DFT code, r²SCAN single point with band energies, 3 runs (12 atoms, 40 k-points): from 6 s (bands at 63 k-points) to 8 s (bands at 87 k-points) on 16 vCPUs (AMD EPYC), summing to 21 s.", "Our DFT code, r²SCAN single point with band energies, 2 runs (12 atoms): 9 s (81 k-points, bands at 4 k-points) and 11 s (40 k-points, bands at 26 k-points) on 4 vCPUs (AMD EPYC).", "Our DFT code, HSE06 single point with band energies (12 atoms, 81 k-points, bands at 8 k-points): 4.2 min on 16 vCPUs (AMD EPYC).", "Our DFT code, r²SCAN DFPT Γ-point phonons, permittivity and Born charges with their ground state (12 atoms, 60 k-points, further k-points of its own for the field's response): 75 s on 16 vCPUs (AMD EPYC).", "Our DFT code, r²SCAN DFPT Γ-point phonons with their ground state (12 atoms, 240 k-points): 70 s on 16 vCPUs (AMD EPYC).", "pydefect, finite-size charge corrections, 29 runs: 2 to 3 s each on 4 vCPUs, summing to 70 s.", "Its runs, timed or not, include those on the perfect crystal, and the semilocal search for the defect's structures."]}}